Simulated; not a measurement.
{"material": "amorphous SiO₂/largely crystalline HfO₂ with an oxide layer of 50% Mg and 50% Sc", "family": "dipole layers between amorphous silica and largely crystalline hafnia", "design": {"dopant": "Sc", "codopant": "Mg", "share": 50}, "added_cations_1e14_per_cm2": {"Mg": 3.63, "Sc": 3.63}, "method": "Learned potentials made this structure. NEP89 quenched the two films, and PET-MAD relaxed them, and then, with every mass set to 25 u, melted the middle of the stack at 5000 K, held it at 3200 K for 4.5 ps, cooled it to 1400 K in 9 ps and then to 100 K, and relaxed it. r²SCAN at 500 eV (PAW, Γ point, dipole correction) then relaxed it for up to 12 steps, towards 0.12 eV/Å. Atoms tagged 0 stayed where the potentials put them, and those tagged 2 moved as one body. The undoped stacks' and crystalline oxides' values were calculated beforehand in the DFT code, with the same PAW files. A threshold shift is the vacuum step of a blank, which is the same stack with a layer of HfO₂, less this stack's.", "check_against_measurements": "This method missed its check: for six elements, differences between mean shifts were 0.32 V off, where 0.25 was allowed and predicting no change gives 0.44. That supports a large change's direction, and not its size. The other quantities are unchecked. Measured with Sc alone, in other stacks: −0.05 V for a whole film of its oxide, with fixed charge taken out (Adachi et al., ECS Transactions 11(4), 157, 2007).", "limits": "There is no silicon channel, gate metal or fixed charge, and the layer was put at the interface by hand. The potentials have no explicit long-range electrostatics. PET-MAD's energies favour large dipoles more than r²SCAN's do, so it probably exaggerates differences between layers. The slab's free faces can set its gap. The melt's height is fixed by an assumed volume for each oxide, which the added thickness mostly repeats.", "note": "This is one small glass. Its step scatters from glass to glass by 0.6 to 1.2 V, depending on the layer, so only the mean of many is a prediction. A state's shares are as the DFT code divides it among the atoms, and another division would give other shares.", "zero_of_the_shifts": "The blank only adds HfO₂ to HfO₂, which should shift nothing, yet its vacuum step lies 0.26 ± 0.05 V from that of the stack with no layer, for an unknown cause. So the zero of these shifts is unsure by about that much, and those from the blank were mostly more negative than the measured ones.", "threshold_shift_of_all_cells_V": {"mean": -0.277, "standard_error": 0.072, "cells": 128, "mean_from_the_stack_with_no_layer": -0.012}, "r2SCAN": {"vacuum_step_hafnia_less_silica_eV": -1.22, "slab_gap_eV": 3.692, "highest_filled_state_shares": {"O": 0.95, "Si": 0.02, "Hf": 0.01, "Sc": 0.0, "Mg": 0.02}, "lowest_empty_state_shares": {"O": 0.38, "Si": 0.0, "Hf": 0.55, "Sc": 0.06, "Mg": 0.0}, "threshold_shift_V": -0.162, "largest_force_left_eV_per_angstrom": 0.113, "dopants": {"Mg": {"effective_coordination_number": 3.8, "oxygen_bond_angstrom": 1.961, "share_of_its_oxygens_on_Si": 0.47, "share_of_its_oxygens_on_Hf": 0.8}, "Sc": {"effective_coordination_number": 5.12, "oxygen_bond_angstrom": 2.083, "share_of_its_oxygens_on_Si": 0.29, "share_of_its_oxygens_on_Hf": 0.76}}, "Si_O_Si_bridges": 41, "oxygens_on_one_Si": 14, "O_O_bonds": 0}, "structure_from_the_learned_potentials": {"cell_angstrom": [10.5, 10.5, 29.0], "elements": "O O O O O O O O Si O Si O O O Si O Si O O Si O Si O O Si Si Si O O O Si O O O Si O Si O O O Si O O O O O O O O Si Si Si Si O Si O O O O Si O O Si O Si O Si O O O Si Si Hf O O Hf Hf O O O O Hf O O O O O Hf O Hf O O O O Hf O O Hf O Hf O Hf O O O O O O Hf O O O O Hf Hf Hf O Hf O O Hf O O O Hf O Hf O O O Hf Hf O O Hf O Hf O O O Hf O Hf O O O Sc Mg Sc Mg Sc O O O O O O Mg Mg O O Sc", "tags": "001010101101101100101000000111100101010101101000101000101111001110101011212122221212212111121121211212122211222212112122112122122122112111121211111111111111111111", "positions_angstrom": [[5.346, 7.885, 5.79], [6.791, 5.822, 6.191], [7.581, 10.197, 10.862], [0.037, 2.566, 7.006], [6.481, 8.022, 10.029], [3.437, 4.273, 8.425], [8.398, 7.747, 11.511], [1.665, 0.792, 6.038], [7.13, 8.71, 11.327], [6.956, 2.084, 10.424], [1.586, 2.216, 6.8], [1.298, 1.505, 11.738], [9.502, 1.262, 12.871], [2.336, 8.826, 7.537], [7.907, 0.896, 9.816], [1.814, 3.48, 10.277], [7.77, 0.373, 6.639], [4.191, 5.452, 6.167], [8.181, 5.559, 12.879], [1.474, 7.513, 8.013], [5.445, 4.023, 11.701], [8.383, 5.905, 6.46], [7.542, 0.557, 8.234], [5.347, 9.317, 7.987], [9.937, 8.491, 6.25], [5.214, 8.133, 9.101], [2.143, 9.734, 6.176], [3.52, 1.172, 15.411], [9.261, 5.932, 17.809], [3.943, 8.33, 10.051], [10.34, 0.74, 11.565], [5.153, 6.782, 8.186], [8.458, 3.424, 8.326], [5.695, 1.053, 13.855], [2.932, 2.97, 9.24], [6.193, 8.846, 12.616], [5.375, 6.476, 6.589], [6.864, 7.52, 14.977], [8.534, 5.994, 8.086], [2.248, 8.14, 12.006], [9.028, 3.075, 6.828], [4.537, 2.032, 18.442], [9.337, 5.318, 10.477], [8.937, 9.77, 6.34], [0.273, 3.708, 12.634], [9.098, 7.178, 5.714], [3.725, 9.862, 5.734], [1.899, 6.135, 7.233], [9.501, 1.165, 10.19], [8.52, 4.809, 9.196], [9.098, 6.312, 11.796], [2.922, 4.879, 6.994], [5.168, 9.394, 6.358], [10.449, 7.977, 7.705], [0.701, 8.366, 12.434], [0.84, 8.941, 5.471], [6.888, 4.56, 9.706], [0.108, 9.633, 11.559], [7.478, 5.035, 15.714], [1.532, 3.139, 11.839], [6.382, 10.398, 5.925], [2.355, 1.893, 8.187], [2.855, 7.363, 10.736], [4.469, 2.643, 9.824], [5.93, 3.353, 10.284], [8.192, 1.866, 6.131], [5.054, 1.564, 15.326], [2.261, 3.598, 6.202], [1.707, 7.177, 9.586], [8.988, 4.465, 5.976], [8.04, 3.55, 16.072], [4.141, 4.828, 12.217], [3.926, 2.379, 23.104], [0.066, 6.872, 12.228], [2.637, 4.132, 23.474], [2.851, 5.959, 19.359], [1.261, 4.131, 22.004], [0.139, 9.381, 21.707], [7.918, 5.874, 21.513], [7.913, 9.376, 21.512], [4.276, 9.471, 18.241], [3.923, 9.379, 23.104], [3.934, 7.577, 19.926], [5.392, 5.88, 21.706], [5.077, 7.629, 23.525], [9.312, 3.89, 19.382], [2.665, 9.379, 21.521], [10.259, 2.732, 14.36], [1.51, 4.181, 19.872], [6.016, 9.449, 14.553], [4.334, 8.644, 15.119], [7.883, 7.628, 23.465], [9.681, 3.638, 16.318], [5.295, 3.108, 15.88], [1.26, 7.632, 22.005], [6.782, 7.57, 19.978], [2.632, 0.629, 23.475], [2.832, 2.513, 19.367], [1.676, 8.785, 17.5], [3.929, 5.879, 23.102], [2.023, 0.623, 19.784], [6.512, 4.13, 21.999], [6.664, 0.621, 19.775], [10.323, 7.632, 23.529], [5.079, 4.13, 23.526], [2.635, 7.632, 23.477], [1.341, 5.87, 17.892], [1.384, 7.648, 19.836], [9.171, 9.379, 23.096], [2.668, 5.883, 21.52], [0.141, 2.381, 21.708], [5.387, 9.381, 21.709], [6.754, 4.061, 19.815], [9.173, 2.38, 23.097], [2.703, 9.247, 19.371], [9.809, 9.753, 15.163], [5.075, 0.63, 23.528], [8.069, 2.26, 19.394], [7.882, 0.632, 23.461], [10.322, 0.63, 23.525], [2.956, 7.766, 16.152], [9.106, 0.611, 19.002], [7.884, 4.132, 23.474], [7.03, 8.82, 17.744], [6.504, 0.631, 21.996], [7.915, 2.388, 21.513], [8.03, 9.436, 19.383], [0.144, 5.882, 21.712], [10.326, 4.128, 23.527], [3.966, 4.356, 19.085], [1.258, 0.631, 22.003], [9.173, 5.878, 23.099], [8.131, 2.695, 14.689], [1.492, 3.336, 15.035], [6.507, 7.631, 21.995], [8.052, 10.061, 14.45], [0.142, 7.519, 18.116], [9.535, 8.344, 16.572], [1.556, 2.639, 17.812], [2.667, 2.377, 21.522], [7.917, 5.767, 19.423], [5.389, 2.381, 21.708], [0.26, 4.179, 18.042], [9.261, 7.859, 19.482], [4.581, 5.384, 13.668], [0.533, 8.822, 13.975], [5.462, 3.768, 17.845], [7.591, 1.258, 13.438], [6.623, 5.773, 14.042], [2.715, 4.727, 14.55], [7.802, 7.061, 16.635], [3.57, 5.964, 11.2], [6.554, 6.009, 17.957], [7.442, 2.902, 17.474], [2.151, 6.437, 15.12], [3.866, 6.663, 17.528], [0.187, 1.004, 15.436], [5.513, 0.392, 18.038], [1.924, 1.764, 16.096], [5.937, 0.44, 16.178], [2.881, 3.799, 12.585], [5.357, 7.718, 18.504]]}, "structure_after_r2SCAN": {"cell_angstrom": [10.5, 10.5, 29.0], "elements": "O O O O O O O O Si O Si O O O Si O Si O O Si O Si O O Si Si Si O O O Si O O O Si O Si O O O Si O O O O O O O O Si Si Si Si O Si O O O O Si O O Si O Si O Si O O O Si Si Hf O O Hf Hf O O O O Hf O O O O O Hf O Hf O O O O Hf O O Hf O Hf O Hf O O O O O O Hf O O O O Hf Hf Hf O Hf O O Hf O O O Hf O Hf O O O Hf Hf O O Hf O Hf O O O Hf O Hf O O O Sc Mg Sc Mg Sc O O O O O O Mg Mg O O Sc", "tags": "001010101101101100101000000111100101010101101000101000101111001110101011212122221212212111121121211212122211222212112122112122122122112111121211111111111111111111", "positions_angstrom": [[5.346, 7.885, 5.79], [6.791, 5.822, 6.191], [7.502, 10.174, 10.971], [0.037, 2.566, 7.006], [6.572, 8.043, 9.899], [3.437, 4.273, 8.425], [8.424, 7.664, 11.476], [1.665, 0.792, 6.038], [7.134, 8.599, 11.29], [6.969, 2.051, 10.404], [1.586, 2.216, 6.8], [1.29, 1.33, 11.624], [9.501, 0.962, 12.802], [2.336, 8.826, 7.537], [7.881, 0.816, 9.834], [1.759, 3.416, 10.244], [7.77, 0.373, 6.639], [4.191, 5.452, 6.167], [8.157, 5.416, 12.786], [1.474, 7.513, 8.013], [5.47, 3.979, 11.746], [8.383, 5.905, 6.46], [7.542, 0.557, 8.234], [5.347, 9.317, 7.987], [9.937, 8.491, 6.25], [5.214, 8.133, 9.101], [2.143, 9.734, 6.176], [3.439, 0.664, 15.283], [9.114, 5.424, 17.739], [3.995, 8.232, 10.119], [10.357, 0.52, 11.493], [5.153, 6.782, 8.186], [8.458, 3.424, 8.326], [5.648, 0.636, 13.763], [2.932, 2.97, 9.24], [6.126, 8.559, 12.521], [5.375, 6.476, 6.589], [6.786, 7.098, 14.859], [8.534, 5.994, 8.086], [2.288, 7.97, 12.042], [9.028, 3.075, 6.828], [4.408, 1.518, 18.322], [9.389, 5.262, 10.446], [8.937, 9.77, 6.34], [0.205, 3.469, 12.601], [9.098, 7.178, 5.714], [3.725, 9.862, 5.734], [1.899, 6.135, 7.233], [9.495, 0.965, 10.142], [8.52, 4.809, 9.196], [9.1, 6.215, 11.776], [2.922, 4.879, 6.994], [5.168, 9.394, 6.358], [10.449, 7.977, 7.705], [0.736, 8.197, 12.432], [0.84, 8.941, 5.471], [6.894, 4.552, 9.732], [0.167, 9.426, 11.494], [7.376, 4.607, 15.558], [1.469, 2.963, 11.776], [6.382, 10.398, 5.925], [2.355, 1.893, 8.187], [2.878, 7.246, 10.736], [4.468, 2.664, 9.849], [5.951, 3.331, 10.302], [8.192, 1.866, 6.131], [4.958, 1.111, 15.208], [2.261, 3.598, 6.202], [1.728, 7.16, 9.58], [8.988, 4.465, 5.976], [7.922, 3.12, 15.932], [4.062, 4.671, 12.207], [3.794, 1.821, 22.969], [0.067, 6.726, 12.241], [2.505, 3.574, 23.339], [2.711, 5.427, 19.222], [1.129, 3.573, 21.869], [0.006, 8.823, 21.573], [7.786, 5.316, 21.379], [7.781, 8.818, 21.378], [4.144, 8.93, 18.108], [3.791, 8.821, 22.97], [3.815, 7.028, 19.796], [5.26, 5.322, 21.571], [4.945, 7.071, 23.39], [9.171, 3.32, 19.264], [2.533, 8.821, 21.387], [10.187, 2.382, 14.287], [1.373, 3.64, 19.75], [5.955, 9.026, 14.493], [4.27, 8.192, 15.004], [7.751, 7.07, 23.331], [9.562, 3.235, 16.192], [5.144, 2.656, 15.766], [1.128, 7.074, 21.871], [6.668, 7.015, 19.831], [2.5, 0.071, 23.341], [2.703, 1.978, 19.239], [1.546, 8.297, 17.396], [3.796, 5.321, 22.967], [1.9, 0.082, 19.652], [6.38, 3.572, 21.864], [6.52, 0.076, 19.646], [10.191, 7.074, 23.394], [4.947, 3.572, 23.392], [2.503, 7.074, 23.342], [1.198, 5.324, 17.766], [1.264, 7.1, 19.702], [9.039, 8.821, 22.962], [2.536, 5.325, 21.386], [0.009, 1.823, 21.573], [5.255, 8.823, 21.574], [6.597, 3.503, 19.677], [9.041, 1.822, 22.963], [2.573, 8.712, 19.243], [9.73, 9.38, 15.168], [4.942, 0.072, 23.394], [7.913, 1.726, 19.247], [7.749, 0.074, 23.327], [10.19, 0.072, 23.391], [2.854, 7.362, 16.027], [8.949, 0.087, 18.828], [7.752, 3.574, 23.34], [6.887, 8.278, 17.601], [6.372, 0.073, 21.862], [7.783, 1.83, 21.379], [7.892, 8.908, 19.243], [0.012, 5.324, 21.578], [10.194, 3.57, 23.393], [3.825, 3.831, 18.965], [1.126, 0.073, 21.869], [9.041, 5.32, 22.965], [8.029, 2.284, 14.547], [1.448, 2.932, 14.952], [6.375, 7.073, 21.861], [8.023, 9.645, 14.351], [0.021, 6.995, 17.985], [9.42, 7.859, 16.465], [1.445, 2.13, 17.685], [2.534, 1.819, 21.387], [7.748, 5.202, 19.286], [5.257, 1.823, 21.574], [0.135, 3.645, 17.948], [9.175, 7.411, 19.348], [4.441, 5.168, 13.69], [0.562, 8.642, 13.971], [5.319, 3.285, 17.718], [7.544, 0.82, 13.296], [6.542, 5.386, 13.89], [2.606, 4.393, 14.502], [7.693, 6.588, 16.517], [3.531, 5.804, 11.167], [6.4, 5.454, 17.82], [7.327, 2.456, 17.323], [1.949, 6.088, 15.018], [3.705, 6.154, 17.373], [0.064, 0.649, 15.389], [5.354, -0.126, 17.925], [1.859, 1.32, 15.953], [5.85, -0.006, 16.083], [2.842, 3.582, 12.518], [5.217, 7.164, 18.367]]}, "run_times": ["melt and quench of 2 cells with the learned potential PET-MAD, 64 runs (162 atoms): 2,001 to 4,975 s each on 4 vCPUs (AMD EPYC, Intel Xeon).", "r²SCAN relaxation, 128 runs (162 atoms): 108 to 693 s each on 16 vCPUs (AMD EPYC, Intel Xeon).", "HSE06 single point, 4 runs (162 atoms): 415 to 692 s each on 16 vCPUs (AMD EPYC)."]}